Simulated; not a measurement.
{"formula": "Sr2AlGeP", "space_group": "P2_1/m", "property": "point defect", "of": {"defect": "Ge vacancy"}, "method": {"name": "r²SCAN+rVV10 supercell at one k-point, searched from several starting structures in PBEsol, corrected for its size, and set against HSE06's band edges", "program": "VASP 6.6.1, with our DFT code for the band edges and the permittivity, and pydefect 0.10.1 for the correction", "known_error": "Seven anion vacancies' levels were 0.6 eV from measured ones on average; formation energies were 0.5 eV off for Schottky and Frenkel pairs, nearly all in halides, and a like calculation of neutral oxygen vacancies was 0.8 eV off."}, "notes": ["Charges from +4 to 0 were calculated, in a supercell of 50 atoms whose images lie 10.9 Å apart. There, at one mean-value k-point, away from Γ, VASP relaxed 14 defect structures with PBEsol, and then, with r²SCAN+rVV10, the best at each charge that the defect held. A relaxation stops, often at its first step in the second functional, once it is predicted to gain under 4 meV more in the first or 8 meV in the second, and that gain is counted. One that runs out of steps may have up to 50 meV left. The size correction (after Kumagai and Oba) uses a static permittivity of 17 to 22 by axis."], "caution": "Some of these results are doubtful; see the notes after them.", "values": {"host_band_gap_eV": 0.68, "stable_charges": [2, 1, 0], "further_charges_may_be_stable": true, "transition_levels": [{"charges": "+2/+1", "above_valence_band_eV": 0.27, "below_conduction_band_eV": 0.41}, {"charges": "+1/0", "above_valence_band_eV": 0.51, "below_conduction_band_eV": 0.18}], "formation_energy_with_fermi_level_at_valence_band_top_eV": {"+4": 2.44, "+3": 1.94, "+2": 1.53, "+1": 1.81, "0": 2.31}, "formation_energy_with_fermi_level_in_mid_gap_eV": 2.15, "growth_for_these_energies": {"favours_the_defect": "most", "chemical_potentials_from_elements_at_0_K_eV": {"Ge": -0.63}, "in_equilibrium_with": ["the phases into which the crystal would decompose, in its place", "solid Sr₃Al₂Ge₂ from the Materials Project", "solid SrGe from the Materials Project", "solid SrAlGe (structure by analogy)"]}, "opposite_growth": {"chemical_potentials_from_elements_at_0_K_eV": {"Ge": -0.59}, "in_equilibrium_with": ["the phases into which the crystal would decompose, in its place", "solid Sr₃Al₂Ge₄ from the Materials Project", "solid SrGe from the Materials Project", "solid SrAlGe (structure by analogy)"], "adds_to_formation_energy_eV": 0.04}, "unpaired_electrons": {"+2": 0, "+1": 1, "0": 0}}, "structure": {"cell": {"a": 7.521, "b": 4.246, "c": 9.296, "beta": 107.16}, "sites": [["Sr", "2e", 0.176, 0.25, 0.4004], ["Sr", "2e", 0.2295, 0.25, 0.9625], ["Al", "2e", 0.5078, 0.25, 0.7311], ["Ge", "2e", 0.6812, 0.25, 0.3031], ["P", "2e", 0.8235, 0.25, 0.8238]], "relaxed_in": "r²SCAN+rVV10", "starting_structure": "a calculated one from the Alexandria database"}, "ground_state": {"method": "r²SCAN+rVV10", "program": "our DFT code", "energy_above_hull_meV_per_atom": 47, "magnetic_order": "none"}, "notes_on_the_results": {"notes": ["Aligned by the mean electrostatic potential, HSE06's valence-band top lies 0.20 eV below r²SCAN+rVV10's, and its conduction-band bottom 0.09 eV above r²SCAN+rVV10's, whose gap is 0.40 eV with the supercell's settings. Unless it is said below, a deep level stays put while those edges move, so its depth changes by that edge's shift.", "At a charge of +1 and 0 the electron has a wide orbital made of the band's own states, so that electron's energy is counted from the conduction-band bottom, and moves with it from r²SCAN to HSE06.", "At a charge of +2, its 2 nearest Al (at first 2.52 Å away) move about 0.15 Å outwards. At a charge of +1, with one unpaired electron, its 2 nearest Al (at first 2.52 Å away) move by under 0.05 Å on average. At a charge of 0, its 2 nearest Al (at first 2.52 Å away) move about 0.1 Å inwards.", "These energies put the crystal 47 meV per atom above its competing phases of other formulas, so it is taken as level with them, which narrows the chemical potentials' range or fixes them.", "The following capture's numbers are only for information, and aren't settled, since a carrier has a wide orbital, which so small a cell confines. At a charge of +2 the defect can capture an electron from the conduction-band bottom, which frees 0.41 eV. The atoms then move, by 2.6 amu^½ Å in mass-weighted distance, and give 0.15 eV to phonons, so the emission peaks at 0.26 eV. Of that relaxation, 0.07 eV is the correction for the cell's size, mostly for the ions' polarisation beyond it. The motion and its forces are only those within the cell. By the forces that set off that motion, the phonons' mean energy is 18 meV, and so the Huang–Rhys factor is 8.3. That makes the band 0.12 eV wide at half its height in the cold, and 0.21 eV at 300 K. The two states' parabolas cross 0.12 eV up, which is the classical barrier to capture without light. Any error in HSE06's gap passes into these energies.", "No run was made at a negative charge, since the search stops where PBEsol shows no level of the defect's own for more electrons, so such a state isn't ruled out. That near the valence-band top, and at so high a charge, (+2/+1) may not lie in the gap at all, given the error of the correction for the cell's size.", "With the Fermi level at the valence-band top, P on Ge's site and a distant vacancy of P together cost 1.2 eV less, so there this vacancy may turn into such a pair.", "The charge +1 is stable by only 0.12 eV, which is within this method's error, so it may not be stable at all.", "The remaining notes are on the crystal's structure and ground state.", "In r²SCAN+rVV10, a gap as narrow as this crystal's is often half the real one, or less."]}, "run_times": {"this_property": ["Our DFT code, r²SCAN single point, 2 runs (10 atoms): 9 s (36 k-points) and 24 s (144 k-points) on 4 vCPUs (AMD EPYC).", "Our DFT code, r²SCAN single point with band energies (10 atoms, 84 k-points, bands at 142 k-points): 16 s on 16 vCPUs (AMD EPYC).", "Our DFT code, r²SCAN single point with band energies, 3 runs (10 atoms, 84 k-points): from 18 s to 19 s (both of those: bands at 30 k-points) on 4 vCPUs (AMD EPYC), summing to 55 s.", "Our DFT code, HSE06 single point with band energies (10 atoms, 48 k-points, bands at 4 k-points): 1.9 min on 16 vCPUs (Intel Xeon).", "Our DFT code, r²SCAN single point with band energies (10 atoms, 72 k-points, bands at 4 k-points): 12 s on 4 vCPUs (Intel Xeon).", "Our DFT code, r²SCAN DFPT Γ-point phonons, permittivity and Born charges with their ground state (10 atoms, 84 k-points, 360-point k-mesh for the density and further k-points of its own for the field's response): 4.4 min on 16 vCPUs (Intel Xeon).", "pydefect, finite-size charge corrections, 17 runs: 2 to 4 s each on 4 vCPUs, summing to 41 s.", "Its runs, timed or not, include those on the perfect crystal, and any on an element, but not those behind its hull of competing phases."]}}